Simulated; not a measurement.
{"formula": "Ba14Rh3Au6", "space_group": "Cm", "property": "plasma frequency and Fermi velocity", "method": {"name": "r²SCAN", "program": "The DFT code and BoltzTraP2 26.3.1", "known_error": "In our tests on 28 metals, its plasma frequencies missed the measured ones by 13% in the median and were mostly too high, most of all in the magnets Fe and FeSn, at 1.7 and 2.6 times the measured."}, "notes": ["BoltzTraP2 interpolated the bands from 1364 irreducible k-points. The sums over the Fermi surface are at 300 K, without spin–orbit coupling. The plasma frequency is Drude's, unscreened. All electrons are taken to have one mean free path λ, which isn't calculated. Correlations that make electrons heavier are left out."], "structure": {"cell": {"a": 19.941, "b": 11.322, "c": 7.864, "beta": 90.47}, "sites": [["Ba", "2a", 0, 0, 0], ["Ba", "2a", 0.056, 0, 0.4906], ["Ba", "2a", 0.2007, 0, 0.9068], ["Ba", "2a", 0.4115, 0, 0.1158], ["Ba", "2a", 0.6475, 0, 0.6467], ["Ba", "2a", 0.8537, 0, 0.4181], ["Ba", "4b", 0.092, 0.3127, 0.1199], ["Ba", "4b", 0.2457, 0.1767, 0.4389], ["Ba", "4b", 0.3103, 0.3233, 0.9497], ["Ba", "4b", 0.463, 0.1921, 0.6483], ["Rh", "2a", 0.168, 0, 0.2607], ["Rh", "2a", 0.5281, 0, 0.8811], ["Rh", "2a", 0.8875, 0, 0.7703], ["Au", "2a", 0.3393, 0, 0.7106], ["Au", "2a", 0.716, 0, 0.2143], ["Au", "4b", 0.1217, 0.2173, 0.7276], ["Au", "4b", 0.4359, 0.2828, 0.2413]], "relaxed_in": "r²SCAN", "starting_structure": "a calculated one from the Alexandria database"}, "values": {"plasma_frequency_eV": 1.22, "rms_fermi_velocity_1e5_m_per_s": 1.84, "resistivity_times_mean_free_path_1e-16_ohm_m2": 64.7, "lowest_plasma_frequency_eV": 1.04, "highest_plasma_frequency_eV": 1.39, "resistivity_times_mean_free_path_along_best_axis_1e-16_ohm_m2": 53.6, "resistivity_times_mean_free_path_along_worst_axis_1e-16_ohm_m2": 83.6}, "ground_state": {"method": "r²SCAN", "program": "dft", "energy_above_hull_meV_per_atom": 26, "magnetic_order": "none"}, "notes_on_the_results": {"notes": ["The plasma frequency is 1.39 eV along b, 1.22 at 10° from a and 1.04 at 10° from the normal to the ab plane, with a root mean square of 1.22. On their own k-mesh, these sums have 0.65 states per eV and atom at the Fermi level.", "The resistivity times λ is 53.6 × 10⁻¹⁶ Ω m² along b, 63.5 at 13° from a and 83.6 at 13° from the normal to the ab plane, with a harmonic mean of 64.7."]}, "run_times": {"this_property": ["r²SCAN single point with band energies, 11 runs (23 atoms, 48 k-points): from 86 s (bands at 27 k-points) to 11 min (bands at 320 k-points) on 16 vCPUs (Intel Xeon), summing to 83 min.", "BoltzTraP2, band interpolation and Boltzmann transport, 5 runs (23 atoms, 11 bands): from 2 s (27 irreducible k-points) to 10 s (1,364 irreducible k-points) on 4 vCPUs, summing to 20 s.", "Together these used 22 vCPU-hours."]}}